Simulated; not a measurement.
{"formula": "Tl2SrPuSe4", "space_group": "P2/m", "property": "band gap", "method": {"name": "HSE06, without phonons or spin–orbit coupling", "program": "dft", "known_error": "We have no test on such magnets, and in our tests on four magnetic dioxides of actinides HSE06 missed the measured gap by 0.3 eV on average."}, "notes": ["Whether the gap is direct is judged in the zone of the magnetic cell, which is twice as large as the crystal's primitive cell and folds its bands.", "Spin–orbit coupling, which is left out, splits a partly filled f shell, and may change this gap markedly.", "The remaining notes are on the crystal's structure and ground state.", "A partly filled 5f shell has several states in r²SCAN, and a calculation can end in one that is up to 0.1 eV per atom above the lowest, with another gap and another ranking of the magnetic orders.", "r²SCAN puts the filled 5f levels of plutonium too high and the empty ones too low, so the real gap may be much wider than r²SCAN's.", "r²SCAN+rVV10 can choose the wrong magnetic order, or give one to a crystal that really has none."], "caution": "The crystal's structure or ground state is in some doubt; see the notes after the results.", "structure": {"cell": {"a": 7.451, "b": 4.311, "c": 7.94, "beta": 108.14}, "sites": [["Tl", "1a", 0, 0, 0], ["Tl", "1e", 0.5, 0.5, 0], ["Sr", "1f", 0, 0.5, 0.5], ["Pu", "1g", 0.5, 0, 0.5], ["Se", "2m", 0.2655, 0, 0.7157], ["Se", "2n", 0.2829, 0.5, 0.29]], "relaxed_in": "r²SCAN+rVV10", "starting_structure": "a calculated one from the Alexandria database"}, "values": {"band_gap_eV": 0.52, "gap_type": "indirect", "least_direct_gap_eV": 0.6, "band_gap_with_spin_orbit_eV": null}, "ground_state": {"method": "r²SCAN+rVV10", "program": "dft", "energy_above_hull_meV_per_atom": 34, "band_gap_eV": 0.22, "band_gap_with_spin_orbit_eV": 0.19, "magnetic_order": "antiferromagnetic"}, "notes_on_the_results": {"notes": ["HSE06 with spin–orbit coupling isn't set up here for magnets. The change that the coupling makes in r²SCAN+rVV10 would leave a gap of 0.49 eV, but what it does to this partly filled shell there needn't hold in HSE06.", "The remaining notes are on the crystal's structure and ground state.", "The ground state's moments on plutonium are the spins alone, without the orbital moments that spin–orbit coupling brings. The real moments on plutonium, and their order, may be quite different, or they may vanish."]}, "run_times": {"this_property": ["HSE06 single point with band energies, 2 runs (16 atoms, 24 k-points, spin-polarised): 27 min (bands at 5 k-points) and 36 min (bands at 6 k-points) on 16 vCPUs (Intel Xeon).", "HSE06 single point with band energies (16 atoms, 24 k-points, bands at 6 k-points, spin-polarised): 13 min on 32 vCPUs (Intel Xeon).", "PBEsol+U single point, 2 runs (16 atoms, 6 k-points, spin-polarised): 21 to 28 s each on 4 vCPUs.", "PBEsol+U search for the lowest filling of the orbitals (16 atoms, 6 k-points, spin-polarised, light settings): 2.5 min on 4 vCPUs (Intel Xeon).", "Together these used 24 vCPU-hours."]}}